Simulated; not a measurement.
{"material": "amorphous Nb₀.₇Si₀.₃O₂.₃₅ on InAlAs₂", "family": "amorphous insulators on silicon, germanium and other cubic channels", "design": {"channel": "InAlAs2", "host": "Nb", "guest": "Si", "share": 0.3, "nitrogen": 0}, "what": "one cell of amorphous Nb₀.₇Si₀.₃O₂.₃₅", "formula": "Nb22O73Si9", "method": "Quenched from the melt with the learned potential PET-MAD, which also gave the vibrations, and relaxed with its cell in r²SCAN (our DFT code). The gap with vibrations is from one snapshot, so its difference from the gap at rest is noisy. A gap is at Γ. It passes over one filled level for every 20 anions, and up to as many empty ones that are spread over fewer than ten atoms. The number of empty levels that are passed over is 4 in r²SCAN, 4 in HSE06, and in dielectric-dependent PBE0 4 at rest and 3 in the snapshot. So those four gaps may not all end on the same level. With 3 empty levels passed over in each, and the same filled ones, the gaps would be 3.65, 4.71, 6.15 and 5.82 eV. Our DFT code is version 0.2.0, and VASP is version 6.6.1, in our patched build r10. PET-MAD gives forces in two ways, as the gradient of its energy and by a quicker direct prediction, which needn't agree with it. This cell was quenched with the gradient, and the glasses in the method's own check against measurements with the direct forces. The optical permittivity is from r²SCAN in VASP.", "check_against_measurements": {"summary": "This method failed its check, against internal photoemission from one group on 12 channels and photoemission from seven groups on silicon. Between channels, a change in the insulator's conduction edge over the channel's valence edge was 0.68 eV off (root mean square), where 0.5 was allowed and predicting no change gives 0.70. A change of insulator was 0.69 eV off for electrons, against 0.64, and 0.87 for holes, against 0.92. Without silica, both were about twice as far off as predicting no change. Against internal photoemission, the conduction edges of insulators other than silica lay 0.5 eV too low on silicon, on average, and 0.5 eV too high on germanium. Barriers for holes were 0.7 eV too high on average, and Al₂O₃'s and HfO₂'s on silicon 0.9 to 2.3 eV too high. Nine of the alloy channels weren't compared, SiGe among them. The channel's gap, which the barrier for electrons subtracts, is unchecked, as are the density, the permittivity and the bonds.", "properties": {}}, "caveats": ["By our own rule, a cell is partly crystallised if its cations' strongest Bragg peak is over half a perfect crystal's. Glassy ones have 0.15 to 0.4 of it, and some lie between.", "The hybrid's gaps of these glasses can miss those of real films by about 2 eV either way. Silica's is 9.9 eV against a measured 8.9 (Afanas'ev and Stesmans, 2000)."], "quench_ps": 13.8, "partly_crystallised": false, "density_g_cm3": 3.211, "optical_permittivity_zz": 3.1, "gap_ev": {"r2scan": 3.806, "hse06": 4.859, "dielectric_dependent_pbe0": 6.3, "dielectric_dependent_pbe0_with_vibrations": 5.821}, "cations": {"Nb": {"anions_around": 5.182, "median_bond_angstrom": 1.929}, "Si": {"anions_around": 4.0, "median_bond_angstrom": 1.621}}, "largest_force_left_ev_angstrom": 0.044, "structure_from_learned_potential": {"lattice_angstrom": [[12.428, 0.0, 0.0], [0.0, 12.428, 0.0], [0.0, 0.0, 12.428]], "sites_fractional": [["O", 0.2389, 0.9959, 0.1625], ["Nb", 0.5136, 0.4015, 0.3645], ["Nb", 0.4093, 0.7943, 0.4111], ["Nb", 0.8215, 0.6384, 0.3159], ["O", 0.1993, 0.2887, 0.0617], ["O", 0.0548, 0.3865, 0.1993], ["O", 0.1621, 0.5501, 0.2787], ["Nb", 0.9982, 0.9496, 0.6236], ["Nb", 0.0107, 0.3311, 0.7495], ["O", 0.4639, 0.5528, 0.667], ["O", 0.5793, 0.5714, 0.0885], ["O", 0.3812, 0.3525, 0.6887], ["Nb", 0.2891, 0.199, 0.3787], ["Si", 0.0523, 0.4831, 0.2853], ["O", 0.4723, 0.717, 0.5246], ["O", 0.8262, 0.7441, 0.2072], ["O", 0.277, 0.2301, 0.5276], ["O", 0.635, 0.3639, 0.0318], ["Nb", 0.4464, 0.5212, 0.1295], ["O", 0.3867, 0.4105, 0.055], ["Si", 0.5724, 0.297, 0.9431], ["Nb", 0.4877, 0.0288, 0.6823], ["O", 0.0656, 0.6166, 0.0365], ["O", 0.8194, 0.9519, 0.091], ["O", 0.6544, 0.2015, 0.9107], ["O", 0.9129, 0.0178, 0.5417], ["O", 0.1409, 0.2893, 0.6818], ["O", 0.1374, 0.8848, 0.3466], ["O", 0.4789, 0.9063, 0.7545], ["Nb", 0.5711, 0.8319, 0.8923], ["O", 0.3889, 0.3241, 0.3774], ["O", 0.5417, 0.3888, 0.8469], ["Si", 0.5232, 0.602, 0.562], ["O", 0.6577, 0.1021, 0.3415], ["O", 0.4346, 0.789, 0.9498], ["O", 0.6204, 0.9833, 0.9047], ["O", 0.2682, 0.2172, 0.8413], ["Nb", 0.8067, 0.8075, 0.0668], ["O", 0.951, 0.5649, 0.2771], ["O", 0.0354, 0.4342, 0.8362], ["O", 0.543, 0.4167, 0.2203], ["O", 0.804, 0.5339, 0.0688], ["Si", 0.919, 0.0897, 0.8459], ["O", 0.9452, 0.0732, 0.9707], ["O", 0.303, 0.4215, 0.8654], ["O", 0.2769, 0.7024, 0.4143], ["Nb", 0.6993, 0.4684, 0.1306], ["O", 0.3574, 0.1022, 0.6868], ["O", 0.2139, 0.7565, 0.193], ["Nb", 0.2754, 0.6516, 0.274], ["O", 0.6473, 0.6261, 0.5852], ["O", 0.0194, 0.5952, 0.6053], ["Si", 0.1196, 0.2777, 0.1673], ["O", 0.9562, 0.8001, 0.621], ["O", 0.354, 0.6361, 0.0782], ["O", 0.0974, 0.8508, 0.0424], ["O", 0.7641, 0.358, 0.2232], ["O", 0.4543, 0.2406, 0.9652], ["O", 0.4146, 0.5963, 0.8804], ["Nb", 0.3108, 0.3028, 0.9598], ["O", 0.9902, 0.0145, 0.7647], ["O", 0.0342, 0.1852, 0.1424], ["O", 0.8529, 0.2634, 0.4124], ["O", 0.0467, 0.4371, 0.4111], ["O", 0.1362, 0.9492, 0.5557], ["Nb", 0.7562, 0.2402, 0.3167], ["Si", 0.1956, 0.9513, 0.4384], ["Nb", 0.2865, 0.2424, 0.6826], ["Si", 0.67, 0.0882, 0.8495], ["O", 0.5289, 0.0329, 0.5361], ["O", 0.7996, 0.7324, 0.4362], ["Nb", 0.1426, 0.8992, 0.1844], ["O", 0.4131, 0.1154, 0.3367], ["O", 0.2329, 0.7142, 0.9171], ["Nb", 0.7583, 0.7298, 0.5872], ["O", 0.514, 0.5168, 0.4647], ["Nb", 0.9563, 0.4819, 0.5243], ["O", 0.7937, 0.0692, 0.8183], ["O", 0.9239, 0.3801, 0.6308], ["O", 0.037, 0.7013, 0.7979], ["Nb", 0.0762, 0.7257, 0.9541], ["O", 0.2042, 0.0766, 0.4021], ["O", 0.7054, 0.5629, 0.2752], ["Nb", 0.9255, 0.0732, 0.1255], ["O", 0.5285, 0.8953, 0.362], ["O", 0.8431, 0.6572, 0.6973], ["O", 0.9441, 0.2153, 0.8201], ["O", 0.8393, 0.5308, 0.461], ["O", 0.3827, 0.5324, 0.2688], ["O", 0.8242, 0.1437, 0.2089], ["Si", 0.3516, 0.6886, 0.9561], ["O", 0.6223, 0.3078, 0.3952], ["O", 0.9091, 0.7703, 0.9714], ["O", 0.4183, 0.7401, 0.2769], ["Nb", 0.5348, 0.0401, 0.3868], ["Si", 0.9703, 0.6861, 0.6911], ["Nb", 0.4309, 0.4747, 0.7935], ["O", 0.6678, 0.7928, 0.0104], ["O", 0.7098, 0.8565, 0.6153], ["O", 0.3221, 0.9134, 0.4564], ["O", 0.2007, 0.255, 0.27], ["O", 0.5984, 0.1096, 0.7394], ["O", 0.6212, 0.7453, 0.7975], ["O", 0.0033, 0.977, 0.2031]]}, "structure_after_r2scan": {"lattice_angstrom": [[12.171, 0.218, 0.112], [0.218, 12.781, 0.018], [0.112, 0.018, 11.523]], "sites_fractional": [["O", 0.2066, 0.9551, 0.102], ["Nb", 0.4999, 0.407, 0.3844], ["Nb", 0.4073, 0.801, 0.4248], ["Nb", 0.8375, 0.6275, 0.2706], ["O", 0.2247, 0.2493, 0.0627], ["O", 0.0864, 0.3867, 0.1683], ["O", 0.1952, 0.5337, 0.2747], ["Nb", 0.9677, 0.9025, 0.6108], ["Nb", 0.9779, 0.2933, 0.7553], ["O", 0.5159, 0.5721, 0.7007], ["O", 0.5784, 0.5655, 0.087], ["O", 0.3699, 0.4171, 0.6579], ["Nb", 0.2657, 0.215, 0.4294], ["Si", 0.0785, 0.4797, 0.2632], ["O", 0.4882, 0.7148, 0.5292], ["O", 0.8222, 0.7411, 0.1663], ["O", 0.1994, 0.3078, 0.5473], ["O", 0.6631, 0.3794, 0.0234], ["Nb", 0.4497, 0.5175, 0.1406], ["O", 0.3757, 0.415, 0.0557], ["Si", 0.594, 0.3014, 0.9505], ["Nb", 0.4362, 0.0904, 0.7213], ["O", 0.053, 0.5973, 0.9928], ["O", 0.8331, 0.9628, 0.0512], ["O", 0.6815, 0.2078, 0.9191], ["O", 0.9116, 0.9887, 0.5147], ["O", 0.1354, 0.289, 0.7695], ["O", 0.1476, 0.9205, 0.3448], ["O", 0.4159, 0.9761, 0.8036], ["Nb", 0.5489, 0.8682, 0.8979], ["O", 0.376, 0.3319, 0.4083], ["O", 0.5324, 0.3779, 0.8494], ["Si", 0.5574, 0.6117, 0.5722], ["O", 0.6403, 0.104, 0.3677], ["O", 0.4349, 0.7774, 0.9544], ["O", 0.5931, 0.0113, 0.9374], ["O", 0.3492, 0.2032, 0.8218], ["Nb", 0.8234, 0.8206, 0.0272], ["O", 0.9853, 0.5717, 0.249], ["O", 0.916, 0.3447, 0.8769], ["O", 0.5419, 0.4066, 0.2226], ["O", 0.8253, 0.5356, 0.1136], ["Si", 0.9015, 0.0634, 0.8174], ["O", 0.9419, 0.1026, 0.9423], ["O", 0.2992, 0.3914, 0.8522], ["O", 0.2758, 0.7103, 0.4332], ["Nb", 0.7068, 0.4638, 0.1513], ["O", 0.3421, 0.1822, 0.6103], ["O", 0.1734, 0.7461, 0.2149], ["Nb", 0.2746, 0.6606, 0.2814], ["O", 0.6842, 0.6408, 0.5792], ["O", 0.1021, 0.5595, 0.5816], ["Si", 0.1281, 0.2648, 0.1662], ["O", 0.0025, 0.7486, 0.5508], ["O", 0.3461, 0.6374, 0.1012], ["O", 0.0194, 0.8201, 0.0652], ["O", 0.7633, 0.3541, 0.2438], ["O", 0.4864, 0.2435, 0.0072], ["O", 0.3749, 0.589, 0.8864], ["Nb", 0.341, 0.2929, 0.9698], ["O", 0.9624, 0.9585, 0.7674], ["O", 0.029, 0.1908, 0.1396], ["O", 0.8398, 0.2255, 0.4317], ["O", 0.0516, 0.4242, 0.3897], ["O", 0.1224, 0.9243, 0.5775], ["Nb", 0.739, 0.2263, 0.332], ["Si", 0.1913, 0.9619, 0.4655], ["Nb", 0.2736, 0.3005, 0.6939], ["Si", 0.6572, 0.0955, 0.8615], ["O", 0.5021, 0.0369, 0.5777], ["O", 0.8212, 0.7362, 0.3926], ["Nb", 0.1106, 0.8914, 0.1827], ["O", 0.3941, 0.127, 0.3734], ["O", 0.2212, 0.7401, 0.9458], ["Nb", 0.8224, 0.6993, 0.5501], ["O", 0.5373, 0.5128, 0.4905], ["Nb", 0.9826, 0.4809, 0.5226], ["O", 0.7706, 0.0458, 0.8114], ["O", 0.9377, 0.3758, 0.6219], ["O", 0.0806, 0.703, 0.7634], ["Nb", 0.0614, 0.72, 0.9369], ["O", 0.1938, 0.0907, 0.4652], ["O", 0.7037, 0.5632, 0.2894], ["Nb", 0.9162, 0.0874, 0.1098], ["O", 0.518, 0.9038, 0.375], ["O", 0.915, 0.6014, 0.6531], ["O", 0.9298, 0.1585, 0.7276], ["O", 0.8724, 0.5515, 0.4449], ["O", 0.4086, 0.5436, 0.2974], ["O", 0.7997, 0.1484, 0.1927], ["Si", 0.3409, 0.6925, 0.9698], ["O", 0.6101, 0.31, 0.4125], ["O", 0.8987, 0.7586, 0.9045], ["O", 0.4056, 0.7575, 0.2745], ["Nb", 0.5143, 0.0435, 0.418], ["Si", 0.0363, 0.6587, 0.6466], ["Nb", 0.4321, 0.481, 0.7897], ["O", 0.6753, 0.8142, 0.9836], ["O", 0.8206, 0.821, 0.6284], ["O", 0.3199, 0.919, 0.4803], ["O", 0.192, 0.2416, 0.2892], ["O", 0.5732, 0.1371, 0.7591], ["O", 0.5888, 0.8322, 0.7613], ["O", 0.9859, 0.9925, 0.204]]}, "run_times": ["r²SCAN and HSE06 on the channel's crystal in our DFT code (8 atoms): 322 s on 16 vCPUs (Intel Xeon).", "melt and quench of the insulator on the channel with PET-MAD, 10 runs (244 atoms): 637 to 1,493 s each on 16 vCPUs (AMD EPYC, Intel Xeon).", "r²SCAN relaxation of the stack in our DFT code, 10 runs (244 atoms): 249 to 1,093 s each on 16 vCPUs (AMD EPYC, Intel Xeon).", "melt, quench and vibrations of the glass with PET-MAD, on its energy's gradient, 6 runs (104 atoms): 2,928 to 3,468 s each on 4 vCPUs (AMD EPYC, Intel Xeon).", "r²SCAN relaxation of the glass in our DFT code, 6 runs (104 atoms): 152 to 930 s each on 16 vCPUs (AMD EPYC, Intel Xeon).", "levels of the glass in our DFT code, once with HSE06 and twice with dielectric-dependent PBE0, 6 runs (104 atoms): 268 to 694 s each on 16 vCPUs (AMD EPYC, Intel Xeon)."]}